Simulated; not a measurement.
{"formula": "Ag3Au3Ga2", "space_group": "Cmcm", "property": "relaxed structure and formation energy", "method": {"name": "r²SCAN", "program": "dft", "known_error": "On alloys and other crystals with few anions or none in our tests, it missed measured formation enthalpies by 0.05 eV per atom and volumes by 1.5% on average. Its competing phases and elements may have used any of our builds. Put on one zero, their energies agreed within 0.13 meV per atom in nine of ten, but about one magnetic run in fifty ended in another state."}, "notes": ["A learned potential took the relaxation's first steps, and DFT finished it. No distortion of lower symmetry was looked for, except any that an order of spins or orbitals brings, so the crystal may be unstable against one.", "The values with spin–orbit coupling rest on a further run, with no atom moved. All the others leave it out.", "The hull is built from a list of measured and predicted phases of these elements, in the same method. Most of those were relaxed by a learned potential and then loosely by DFT, which in a few left the potential's cell as it was.", "In our tests the cohesive energies of 22 transition metals missed by 0.4 eV per atom on average, and a compound carries its elements' errors in proportion.", "The states at the Fermi level are averaged over about 0.1 eV.", "A label such as Ag1 counts that element's sites, in the structure's order.", "The formation energy is relative to fcc Ag, fcc Au and α-Ga.", "Our list of phases has no other structure of this formula, so none was compared."], "structure": {"cell": {"a": 4.347, "b": 9.656, "c": 13.584}, "sites": [["Ag", "4c", 0, 0.2183, 0.25], ["Ag", "8f", 0, 0.4358, 0.1011], ["Au", "4c", 0, 0.9257, 0.25], ["Au", "8f", 0, 0.1186, 0.0583], ["Ga", "8f", 0, 0.2583, 0.6121]], "relaxed_in": "r²SCAN", "before_relaxation": {"source": "a calculated one from the Alexandria database", "space_group": "Cmcm", "cell": {"a": 4.455, "b": 9.636, "c": 13.709}, "sites": [["Ag", "4c", 0, 0.2236, 0.25], ["Ag", "8f", 0, 0.4356, 0.0993], ["Au", "4c", 0, 0.9296, 0.25], ["Au", "8f", 0, 0.1199, 0.0584], ["Ga", "8f", 0, 0.2608, 0.6138]]}}, "values": {"formation_energy_eV_per_atom": -0.079, "energy_above_hull_meV_per_atom": 60, "cohesive_energy_eV_per_atom": 3.15, "band_gap_eV": 0.0, "states_at_fermi_level_per_eV_per_atom": 0.27, "unenhanced_sommerfeld_coefficient_mJ_per_K2_per_mol_of_atoms": 0.64, "density_g_per_cm3": 12.28, "volume_Å3_per_atom": 17.82, "magnetic_order": "none", "formation_energy_with_spin_orbit_eV_per_atom": -0.084, "band_gap_with_spin_orbit_eV": 0.0, "states_at_fermi_level_with_spin_orbit_per_eV_per_atom": 0.27, "dimensions_of_bonding": 3, "is_polar": false, "nearest_neighbours_Å": {"Au–Ga": 2.58, "Ag–Au": 2.78}, "neighbours": {"Ag1": "5 Au (2 at 2.78, 1 at 2.83 and 2 at 2.96 Å), 4 Ga at 2.88 Å and 2 Ag at 2.92 Å", "Ag2": "7 Au at 2.86 to 3.12 Å, 4 Ga (2 at 2.87, 1 at 2.96 and 1 at 3.37 Å) and 2 Ag at 2.92 and 3.02 Å", "Au1": "2 Ga at 2.58 Å, 7 Ag (1 at 2.83, 2 at 2.96 and 4 at 2.97 Å) and 2 Au at 3.20 Å", "Au2": "3 Ga (2 at 2.58 and 1 at 2.68 Å), 6 Ag at 2.78 to 3.12 Å and 2 Au at 2.78 and 3.20 Å", "Ga": "4 Au (3 at 2.58 and 1 at 2.68 Å) and 6 Ag (5 at 2.87 to 2.96 and 1 at 3.37 Å)"}, "shortest_distances_of_other_pairs_Å": {"Ga–Ga": 3.75}, "lowest_mixture_of_other_formulas": [{"formula": "Ag3Au", "space_group": "Pm-3m", "share_of_atoms": 0.5, "formation_energy_eV_per_atom": -0.059, "structure_is_from": "the Materials Project"}, {"formula": "AuGa", "space_group": "Pnma", "share_of_atoms": 0.5, "formation_energy_eV_per_atom": -0.219, "structure_is_from": "the Materials Project"}], "energy_above_that_mixture_meV_per_atom": 60}, "notes_on_the_results": {"notes": ["No lower state came from starting with parallel spins."]}, "run_times": {"relaxation_and_ground_state": ["The learned potential PET-MAD, first guess at the structure, which DFT may not use (16 atoms): 13 s on 4 vCPUs (AMD EPYC).", "r²SCAN single point, 2 runs (16 atoms): 18 s (120 k-points, light settings) and 29 s (40 k-points, spin-polarised) on 4 vCPUs (Intel Xeon).", "r²SCAN single point, 3 runs (16 atoms): from 9 s (120 k-points, spin-polarised, light settings) to 25 s (324 k-points) on 16 vCPUs (Intel Xeon), summing to 49 s.", "r²SCAN relaxation, 2 runs (16 atoms, 5 steps): 20 s (324 k-points) and 23 s (180 k-points) on 16 vCPUs.", "r²SCAN single point with band energies (16 atoms, 160 k-points, bands at 147 k-points): 17 s on 16 vCPUs (Intel Xeon).", "r²SCAN single point with density of states (16 atoms, 96 k-points, 768-point k-mesh for the density of states): 19 s on 16 vCPUs (Intel Xeon).", "r²SCAN+SOC single point with density of states (16 atoms, 96 k-points, 768-point k-mesh for the density of states): 87 s on 16 vCPUs (Intel Xeon).", "Together these used 61 vCPU-minutes."]}}